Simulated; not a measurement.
{"formula": "LiSiBO4", "space_group": "I-4", "property": "Bader charges", "method": {"name": "r²SCAN, with Bader's analysis of the density", "program": "our DFT code", "known_error": "In our tests on over 100 crystals, our DFT code's and VASP's mean charges of an element differed by 0.01 e in the median, and by about 0.3 e at most, in perchlorates, where our DFT code's match a calculation with all the electrons."}, "notes": ["A Bader charge is not an oxidation state: in a salt it's usually smaller, and in an alloy it also counts how the atoms share the space.", "Our own script averages the atoms' charges, and gives any maximum of the density on a bond between two like atoms of a non-metal or metalloid to those atoms.", "The remaining notes are on the crystal's structure and ground state.", "The gap in r²SCAN is typically 20 to 30% too narrow, by our tests."], "values": {"mean_charges_e": {"Li": 0.91, "Si": 3.33, "B": 2.45, "O": -1.67}, "mean_basin_volumes_Å3": {"Li": 3.2, "Si": 2.8, "B": 1.1, "O": 14.7}}, "structure": {"cell": {"a": 4.391, "c": 6.829}, "sites": [["Li", "2a", 0, 0, 0], ["Si", "2b", 0, 0, 0.5], ["B", "2c", 0, 0.5, 0.25], ["O", "8g", 0.1552, 0.2719, 0.3719]], "relaxed_in": "r²SCAN", "starting_structure": "a calculated one from the Materials Project"}, "ground_state": {"method": "r²SCAN", "program": "our DFT code", "energy_above_hull_meV_per_atom": 0, "magnetic_order": "none"}, "run_times": {"this_property": ["Our DFT code, r²SCAN single point with Bader charges (7 atoms, 576 k-points): 11 s on 4 vCPUs (AMD EPYC)."]}}